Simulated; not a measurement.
{"formula": "PtTe", "space_group": "R-3m", "property": "relaxed structure and ground state", "method": {"name": "rev-vdW-DF2", "program": "VASP 6.6.1", "in_general": "The crystal is relaxed with density functional theory in VASP, a plane-wave PAW code, using rev-vdW-DF2, a nonlocal van der Waals functional, with spin. DFT starts from a learned potential's guess (PET-MAD or PET-OMat) where that lies near the starting structure, and from the starting structure too where the guess goes far. A few collinear magnetic orders are tried wherever a moment survives, and the relaxation keeps the starting symmetry unless such an order lowers it. All this is at 0 K, for perfectly ordered crystals, without zero-point energy, spin–orbit coupling or a Hubbard U. VASP gives the energies, forces and stresses, and our own optimiser moves the atoms and the cell, with the stress corrected for the finite cutoff."}, "values": {"volume_Å3_per_atom": 23.23, "density_g_per_cm3": 11.53, "formation_energy_eV_per_atom": -0.317, "band_gap_eV": 0.0, "magnetic_order": "none"}, "structure": {"cell": {"a": 3.992, "c": 20.193}, "sites": [["Pt", "6c", 0, 0, 0.1304], ["Te", "6c", 0, 0, 0.4019]], "relaxed_in": "rev-vdW-DF2", "starting_structure": "a measured one from the Crystallography Open Database", "before_relaxation": {"space_group": "R-3m", "cell": {"a": 3.963, "c": 19.98}, "sites": [["Pt", "6c", 0, 0, 0.13], ["Te", "6c", 0, 0, 0.402]]}}, "measured": ["Measured at an unlisted temperature: a = 3.963 Å and c = 19.980 Å (Zeitschrift für Kristallographie 193, 217, 1990; COD 8104022). The relaxed volume is 2.5% larger. In the measured cell, the relaxed fractional coordinates put every atom within 0.01 Å of its measured place."], "notes_on_the_results": {"notes": ["Relaxed PtTe: space group R-3m, 4 atoms in the primitive cell, 23.23 Å³ per atom, 11.53 g/cm³", "Neighbours: Pt has 3 Te at 2.62 Å and 3 Pt at 2.73 Å. Te has 3 Pt at 2.62 Å.", "The strongest bonds, judged by their lengths, form layers, and the shortest contact between those is Te–Te at 3.60 Å.", "Formation energy: −0.317 eV per atom, from fcc Pt (space group Fm-3m) and trigonal Te (space group P3_121).", "Magnetism: no moments. No lower state came from starting with parallel spins.", "Band gap (rev-vdW-DF2): none, so it is a metal. The density of states at the Fermi level, averaged over about 0.1 eV, is 0.51 per eV per atom."]}, "run_times": {"this_calculation": ["VASP, rev-vdW-DF2 single point, 3 runs (4 atoms, light settings): from 18 s (49 k-points, spin-polarised) to 43 s (256 k-points, spin-polarised) on 16 vCPUs, summing to 85 s.", "The learned potential PET-OMat, finite-difference Hessian to precondition DFT's relaxation, 2 runs (4 atoms): 8 to 14 s each on 4 vCPUs (AMD EPYC).", "VASP, rev-vdW-DF2 relaxation, 2 runs (4 atoms, 4 steps): 1.8 min (242 k-points) and 4.2 min (1,323 k-points) on 16 vCPUs (Intel Xeon).", "VASP, rev-vdW-DF2 single point with band energies (4 atoms, 500 k-points, bands at 150 k-points): 53 s on 16 vCPUs (AMD EPYC).", "Together these used 2.2 vCPU-hours."]}}